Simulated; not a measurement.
{"material": "amorphous SiO₂/largely crystalline HfO₂ with an oxide layer of 75% Ta and 25% P", "family": "dipole layers between amorphous silica and largely crystalline hafnia", "design": {"dopant": "Ta", "codopant": "P", "share": 25}, "added_cations_1e14_per_cm2": {"P": 1.81, "Ta": 5.44}, "method": "Learned potentials made this structure. NEP89 quenched the two films, and PET-MAD relaxed them, and then, with every mass set to 25 u, melted the middle of the stack at 5000 K, held it at 3200 K for 4.5 ps, cooled it to 1400 K in 9 ps and then to 100 K, and relaxed it. r²SCAN at 500 eV (PAW, Γ point, dipole correction) then relaxed it for up to 12 steps, towards 0.12 eV/Å. Atoms tagged 0 stayed where the potentials put them, and those tagged 2 moved as one body. The undoped stacks' and crystalline oxides' values were calculated beforehand in the DFT code, with the same PAW files. A threshold shift is the vacuum step of a blank, which is the same stack with a layer of HfO₂, less this stack's. In trials with P alone, no chain of bonds joined the silica to the hafnia in 3 of 16 cells. The shift of such a cell is that of two separate faces with the oxide between them, and not of a bonded gate stack.", "check_against_measurements": "This method missed its check: for six elements, differences between mean shifts were 0.32 V off, where 0.25 was allowed and predicting no change gives 0.44. That supports a large change's direction, and not its size. The other quantities are unchecked.", "limits": "There is no silicon channel, gate metal or fixed charge, and the layer was put at the interface by hand. The potentials have no explicit long-range electrostatics. PET-MAD's energies favour large dipoles more than r²SCAN's do, so it probably exaggerates differences between layers. The slab's free faces can set its gap. The melt's height is fixed by an assumed volume for each oxide, which the added thickness mostly repeats.", "note": "This is one small glass. Its step scatters from glass to glass by 0.6 to 1.2 V, depending on the layer, so only the mean of many is a prediction. A state's shares are as the DFT code divides it among the atoms, and another division would give other shares.", "zero_of_the_shifts": "The blank only adds HfO₂ to HfO₂, which should shift nothing, yet its vacuum step lies 0.26 ± 0.05 V from that of the stack with no layer, for an unknown cause. So the zero of these shifts is unsure by about that much, and those from the blank were mostly more negative than the measured ones. This layer's mean shift is negative from the blank and positive from the stack with no layer, so the calculation doesn't show which way it moves a threshold.", "threshold_shift_of_all_cells_V": {"mean": -0.209, "standard_error": 0.077, "cells": 125, "mean_from_the_stack_with_no_layer": 0.042}, "r2SCAN": {"vacuum_step_hafnia_less_silica_eV": -2.332, "slab_gap_eV": 4.091, "highest_filled_state_shares": {"O": 0.96, "Si": 0.0, "Hf": 0.02, "P": 0.01, "Ta": 0.01}, "lowest_empty_state_shares": {"O": 0.34, "Si": 0.0, "Hf": 0.07, "P": 0.0, "Ta": 0.58}, "threshold_shift_V": 0.474, "largest_force_left_eV_per_angstrom": 1.651, "dopants": {"P": {"effective_coordination_number": 3.9, "oxygen_bond_angstrom": 1.536, "share_of_its_oxygens_on_Si": 0.0, "share_of_its_oxygens_on_Hf": 0.43}, "Ta": {"effective_coordination_number": 5.16, "oxygen_bond_angstrom": 1.943, "share_of_its_oxygens_on_Si": 0.31, "share_of_its_oxygens_on_Hf": 0.42}}, "Si_O_Si_bridges": 44, "oxygens_on_one_Si": 8, "O_O_bonds": 0}, "structure_from_the_learned_potentials": {"cell_angstrom": [10.5, 10.5, 30.0], "elements": "O O Si O Si O O O O O Si Si O O O O O O O Si O O Si O O O O O Si O O O O Si O Si O Si O O Si O O O Si O O O Si O Si Si Si Si Si O O O O O O O O O Si Si Si Si O Si O Si Hf O O O Hf Hf O O O O O O Hf Hf O O O O O O O O O O O O O O O Hf Hf O O Hf Hf O O Hf Hf O O O Hf O O Hf Hf Hf O Hf O O O O O Hf O O Hf Hf O Hf O O O O Hf Hf O O Hf Hf P Ta Ta O O O O O O O Ta O O O O O O P Ta O O O Ta O O O O Ta", "tags": "0001001101111000001110110011010100000101011001001011111111001111100000001122122121212221211112212222221121111222212211221121211222112111121211121111111111111111111111111111", "positions_angstrom": [[3.497, 2.172, 6.4], [4.709, 10.22, 8.727], [0.591, 2.062, 8.762], [7.279, 2.485, 9.103], [2.102, 1.363, 6.41], [1.678, 7.81, 5.302], [0.907, 2.084, 10.346], [3.174, 3.133, 11.386], [9.574, 1.588, 8.418], [8.308, 0.828, 10.813], [6.896, 3.886, 9.772], [9.202, 5.003, 11.463], [5.708, 4.083, 10.895], [1.025, 2.388, 5.745], [9.637, 4.157, 6.493], [4.038, 8.484, 5.954], [7.383, 0.137, 8.369], [5.687, 0.768, 6.56], [5.201, 7.409, 10.715], [4.165, 4.408, 11.358], [9.912, 6.215, 10.631], [10.448, 8.305, 9.035], [4.579, 1.022, 9.736], [8.372, 4.17, 10.392], [1.365, 6.654, 7.683], [8.922, 6.267, 8.114], [7.873, 7.699, 10.034], [2.41, 7.788, 9.943], [2.509, 8.99, 6.06], [6.421, 9.597, 11.103], [2.26, 10.498, 5.535], [3.152, 0.799, 10.456], [4.19, 7.248, 8.331], [8.236, 1.189, 9.237], [9.948, 6.637, 5.768], [6.011, 10.142, 7.702], [7.526, 5.428, 6.074], [3.859, 7.008, 9.875], [5.747, 3.474, 6.475], [9.562, 7.291, 13.57], [4.978, 2.168, 7.015], [7.069, 7.77, 12.616], [10.236, 4.217, 12.414], [4.911, 2.234, 8.658], [9.001, 5.64, 6.622], [1.878, 6.487, 13.814], [5.216, 6.1, 6.435], [1.629, 1.094, 7.959], [0.277, 3.831, 13.89], [0.963, 3.523, 8.122], [2.848, 5.16, 13.958], [9.296, 7.149, 9.425], [8.033, 6.745, 13.374], [2.204, 1.812, 11.324], [6.653, 8.037, 11.068], [3.571, 5.476, 10.29], [4.051, 5.083, 12.864], [8.033, 5.433, 12.488], [6.573, 4.87, 8.528], [2.074, 9.091, 7.613], [3.241, 3.151, 18.671], [5.638, 1.357, 10.947], [10.424, 2.352, 14.371], [1.66, 1.226, 12.727], [6.886, 0.544, 11.601], [6.244, 4.941, 6.921], [4.938, 7.596, 6.963], [1.471, 7.997, 8.608], [6.199, 8.6, 7.235], [1.042, 6.544, 6.084], [1.518, 5.007, 5.8], [0.704, 3.779, 6.52], [10.042, 9.533, 20.514], [4.635, 2.757, 20.743], [6.425, 6.629, 22.882], [9.925, 4.106, 22.692], [6.474, 3.78, 20.562], [8.174, 5.513, 23.174], [8.17, 9.392, 24.628], [8.164, 10.201, 20.975], [6.424, 4.104, 22.691], [8.281, 5.2, 21.07], [2.924, 6.628, 22.884], [8.715, 5.666, 17.231], [4.674, 5.514, 23.174], [1.173, 0.266, 23.16], [8.177, 6.954, 24.694], [8.313, 2.625, 20.424], [9.923, 1.385, 22.874], [4.601, 0.114, 20.968], [9.715, 7.81, 19.392], [9.947, 0.467, 18.988], [0.951, 0.746, 16.455], [4.672, 9.393, 24.632], [4.674, 6.953, 24.698], [1.212, 5.304, 21.064], [6.421, 9.357, 22.679], [4.672, 4.14, 24.644], [9.924, 6.631, 22.872], [4.672, 1.698, 24.689], [9.924, 9.36, 22.677], [6.425, 8.103, 24.265], [5.087, 6.481, 19.093], [4.784, 4.991, 17.648], [2.924, 9.354, 22.678], [8.226, 6.354, 19.3], [9.949, 3.769, 20.659], [1.136, 2.849, 20.12], [3.017, 0.731, 14.94], [1.173, 5.514, 23.173], [9.924, 8.101, 24.26], [1.175, 4.14, 24.645], [1.173, 1.697, 24.691], [10.246, 4.746, 15.175], [2.924, 8.103, 24.265], [2.923, 1.38, 22.873], [10.059, 5.171, 19.181], [4.646, 1.491, 19.099], [9.924, 2.847, 24.272], [6.423, 2.846, 24.271], [2.141, 8.467, 18.459], [1.122, 1.618, 18.276], [8.172, 4.139, 24.647], [6.362, 2.598, 18.847], [2.922, 4.104, 22.689], [2.941, 5.705, 19.209], [7.406, 6.355, 14.828], [4.672, 0.264, 23.159], [1.169, 6.952, 24.695], [6.423, 1.381, 22.876], [8.018, 1.43, 18.599], [2.988, 4.046, 20.544], [8.173, 1.698, 24.693], [2.823, 9.482, 20.448], [1.141, 0.116, 21.093], [4.747, 5.304, 20.938], [4.437, 8.241, 20.037], [1.172, 9.392, 24.631], [1.057, 6.678, 19.469], [8.173, 0.267, 23.159], [6.963, 7.384, 17.816], [6.88, 7.505, 20.272], [6.257, 9.343, 20.545], [2.924, 2.846, 24.269], [4.158, 0.48, 15.912], [7.639, 0.255, 14.998], [0.922, 0.725, 14.544], [3.289, 5.03, 15.508], [6.374, 0.097, 18.954], [1.874, 3.9, 13.737], [1.425, 3.336, 17.035], [3.713, 9.706, 16.839], [4.086, 7.354, 17.387], [9.896, 7.773, 16.136], [0.636, 7.688, 14.631], [7.465, 8.982, 15.54], [2.086, 8.005, 16.004], [1.23, 5.794, 17.432], [9.442, 0.123, 14.629], [7.116, 0.754, 13.18], [1.021, 9.333, 13.967], [2.992, 8.362, 17.156], [8.034, 7.33, 16.29], [6.652, 5.134, 19.159], [9.614, 2.886, 17.964], [5.463, 0.17, 15.228], [3.019, 4.686, 17.366], [1.296, 8.132, 20.793], [7.77, 1.222, 16.601], [4.348, 1.532, 16.993], [2.732, 0.548, 19.066], [10.278, 4.487, 17.106]]}, "structure_after_r2SCAN": {"cell_angstrom": [10.5, 10.5, 30.0], "elements": "O O Si O Si O O O O O Si Si O O O O O O O Si O O Si O O O O O Si O O O O Si O Si O Si O O Si O O O Si O O O Si O Si Si Si Si Si O O O O O O O O O Si Si Si Si O Si O Si Hf O O O Hf Hf O O O O O O Hf Hf O O O O O O O O O O O O O O O Hf Hf O O Hf Hf O O Hf Hf O O O Hf O O Hf Hf Hf O Hf O O O O O Hf O O Hf Hf O Hf O O O O Hf Hf O O Hf Hf P Ta Ta O O O O O O O Ta O O O O O O P Ta O O O Ta O O O O Ta", "tags": "0001001101111000001110110011010100000101011001001011111111001111100000001122122121212221211112212222221121111222212211221121211222112111121211121111111111111111111111111111", "positions_angstrom": [[3.497, 2.172, 6.4], [4.709, 10.22, 8.727], [0.591, 2.062, 8.762], [7.301, 2.495, 9.147], [2.102, 1.363, 6.41], [1.678, 7.81, 5.302], [0.929, 2.123, 10.336], [3.233, 3.259, 11.286], [9.574, 1.588, 8.418], [8.403, 0.808, 10.787], [6.957, 3.917, 9.772], [9.38, 4.946, 11.461], [5.791, 4.068, 10.905], [1.025, 2.388, 5.745], [9.637, 4.157, 6.493], [4.038, 8.484, 5.954], [7.383, 0.137, 8.369], [5.687, 0.768, 6.56], [5.144, 7.778, 10.647], [4.263, 4.495, 11.296], [9.805, 6.32, 10.687], [10.448, 8.305, 9.035], [4.611, 1.016, 9.723], [8.418, 4.227, 10.41], [1.365, 6.654, 7.683], [8.922, 6.267, 8.114], [7.837, 7.839, 9.892], [2.393, 7.831, 9.955], [2.509, 8.99, 6.06], [6.813, 9.503, 11.648], [2.26, 10.498, 5.535], [3.194, 0.869, 10.458], [4.19, 7.248, 8.331], [8.236, 1.189, 9.237], [9.948, 6.637, 5.768], [6.011, 10.142, 7.702], [7.526, 5.428, 6.074], [3.868, 7.138, 9.871], [5.747, 3.474, 6.475], [9.536, 7.376, 13.529], [4.978, 2.168, 7.015], [7.042, 7.08, 12.286], [10.704, 4.238, 12.133], [4.911, 2.234, 8.658], [9.001, 5.64, 6.622], [1.986, 6.652, 13.689], [5.216, 6.1, 6.435], [1.629, 1.094, 7.959], [0.513, 3.978, 13.733], [0.963, 3.523, 8.122], [3.017, 5.376, 13.84], [9.265, 7.198, 9.4], [8.124, 6.542, 13.343], [2.272, 1.944, 11.25], [6.698, 8.043, 11.043], [3.722, 5.586, 10.252], [4.202, 5.239, 12.754], [8.497, 5.015, 12.885], [6.573, 4.87, 8.528], [2.074, 9.091, 7.613], [3.488, 3.416, 18.415], [5.728, 1.15, 10.907], [10.569, 2.546, 14.269], [1.794, 1.443, 12.694], [7.042, 0.567, 11.666], [6.244, 4.941, 6.921], [4.938, 7.596, 6.963], [1.471, 7.997, 8.608], [6.199, 8.6, 7.235], [1.042, 6.544, 6.084], [1.518, 5.007, 5.8], [0.704, 3.779, 6.52], [10.393, 9.867, 20.261], [4.936, 3.069, 20.478], [6.771, 6.958, 22.622], [10.271, 4.435, 22.433], [6.776, 4.092, 20.311], [8.521, 5.843, 22.915], [8.517, 9.722, 24.368], [8.491, 10.567, 20.663], [6.771, 4.434, 22.431], [8.64, 5.54, 20.824], [3.271, 6.957, 22.624], [9.027, 6.036, 17.034], [5.02, 5.844, 22.914], [1.519, 0.595, 22.9], [8.524, 7.283, 24.435], [8.609, 2.943, 20.256], [10.27, 1.714, 22.614], [4.94, 0.418, 20.713], [10.03, 8.147, 19.176], [10.321, 0.804, 18.786], [1.23, 1.092, 16.285], [5.018, 9.723, 24.372], [5.021, 7.282, 24.438], [1.516, 5.623, 20.831], [6.768, 9.686, 22.419], [5.019, 4.469, 24.384], [10.271, 6.96, 22.613], [5.018, 2.027, 24.429], [10.271, 9.689, 22.417], [6.771, 8.432, 24.005], [5.413, 6.749, 18.843], [5.111, 5.169, 17.534], [3.271, 9.684, 22.418], [8.554, 6.695, 19.079], [10.256, 4.085, 20.407], [1.474, 3.164, 19.963], [3.218, 0.641, 14.746], [1.519, 5.843, 22.913], [10.271, 8.431, 24.0], [1.521, 4.469, 24.385], [1.52, 2.026, 24.431], [10.449, 4.965, 14.959], [3.271, 8.432, 24.006], [3.27, 1.71, 22.613], [10.386, 5.502, 18.95], [4.965, 1.792, 18.828], [10.27, 3.176, 24.013], [6.77, 3.176, 24.011], [2.404, 8.752, 18.208], [1.51, 2.006, 18.088], [8.519, 4.469, 24.387], [6.696, 2.878, 18.634], [3.269, 4.433, 22.43], [3.214, 5.992, 19.025], [7.399, 6.48, 14.808], [5.019, 0.594, 22.899], [1.516, 7.282, 24.435], [6.77, 1.71, 22.617], [8.363, 1.685, 18.501], [3.274, 4.328, 20.298], [8.52, 2.027, 24.433], [3.163, 9.782, 20.186], [1.502, 0.433, 20.85], [5.098, 5.621, 20.676], [4.778, 8.569, 19.679], [1.519, 9.722, 24.371], [1.362, 7.0, 19.238], [8.52, 0.597, 22.9], [7.167, 7.706, 17.602], [7.212, 7.814, 20.062], [6.579, 9.644, 20.285], [3.27, 3.176, 24.009], [4.372, 0.591, 15.715], [7.823, 0.565, 14.897], [1.048, 0.892, 14.394], [3.634, 5.36, 15.323], [6.688, 0.384, 18.691], [2.122, 4.038, 13.78], [1.734, 3.732, 16.824], [4.135, 9.762, 16.649], [4.098, 7.334, 17.078], [10.075, 8.121, 15.949], [0.724, 7.917, 14.431], [7.692, 9.247, 15.28], [2.222, 8.413, 15.706], [1.484, 6.17, 17.166], [9.641, 0.326, 14.527], [7.33, 1.162, 13.125], [1.052, 9.509, 13.635], [3.177, 8.538, 16.87], [8.202, 7.601, 16.058], [7.014, 5.439, 18.918], [9.952, 3.228, 17.85], [5.718, 0.378, 15.082], [3.328, 5.084, 17.156], [1.638, 8.45, 20.559], [8.057, 1.506, 16.483], [4.49, 1.686, 16.766], [3.061, 0.827, 18.837], [10.562, 4.808, 16.901]]}, "run_times": ["melt and quench of 2 cells with the learned potential PET-MAD, 64 runs (172 atoms): 3,131 to 8,071 s each on 4 vCPUs (AMD EPYC).", "r²SCAN relaxation, 128 runs (172 atoms): 114 to 1,486 s each on 16 vCPUs (AMD EPYC, Intel Xeon).", "HSE06 single point, 4 runs (172 atoms): 612 to 1,026 s each on 16 vCPUs (AMD EPYC, Intel Xeon)."]}